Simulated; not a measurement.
{"material": "amorphous Si₀.₆Mg₀.₄O₀.₉₇N₀.₄₂ on GaN", "family": "amorphous insulators on GaN and silicon carbide", "design": {"channel": "GaN", "host": "Si", "guest": "Mg", "share": 0.4, "nitrogen": 0.3}, "what": "one periodic stack of amorphous Si₀.₆Mg₀.₄O₀.₉₇N₀.₄₂ and GaN(0001), with two interfaces", "formula": "Ga120Mg23H18N146O61Si34", "method": "Quenched from the melt with the learned potential PET-MAD, and partly relaxed in r²SCAN with the channel's inner planes held. The barriers use this stack's line-up, HSE06 edges for the channel, and dielectric-dependent PBE0 edges for the vibrating glass. The channel is two mirrored halves, whose backs are capped with hydrogen and face each other across a gap.", "check_against_measurements": {"summary": "Barriers for holes were compared with 18 photoemission values from three groups, mostly of simple oxides on GaN. A change of insulator within one group's values was 0.63 eV off, against 1.03 eV for predicting no change, but among the metal oxides alone it was hardly better than predicting no change. Barriers for electrons failed the same check (1.6 eV off, no better than no change), and oxynitrides, the interface's own dipole and the other properties are unchecked.", "properties": {"barrier for holes": {"bar": "missed, with an error in a change of 0.63 eV, where 0.5 was allowed and predicting no change gives 1.03", "least_change_taken_as_resolved": "0.65 eV"}}, "failed": {"barrier for electrons": "an error in a change of 1.63 eV, against a bar of 0.50 and 1.60 for predicting no change"}}, "known_limit": "Against 12 measured cases on GaN and SiC, ten of this method's conduction edges were within about 0.8 eV, as often high as low. MgO's was about 3 eV too low, and that of an oxide of Al and Ti 1.5 eV too high. So a change in the barrier for electrons between insulators was no better than predicting none.", "caveats": ["By our own rule, a cell is partly crystallised if its cations' strongest Bragg peak is over half a perfect crystal's. Glassy ones have 0.15 to 0.4 of it, and some lie between.", "The hybrid's gaps of these glasses can miss those of real films by about 2 eV either way. Silica's is 9.9 eV against a measured 8.9 (Afanas'ev and Stesmans, 2000), and MgO's barriers on GaN are 2.3 eV for holes and 0.1 for electrons, against a measured 1.2 and 2.8 (Supardan and colleagues, 2019)."], "against_photoemission": "This very pair wasn't compared. In the check's SiO₂ on GaN, the barrier for holes is within 0.1 eV of the median of 2 series of measurements (whose values span 1.2 eV). Nitrogen moves the valence edge, and this design may miss by another amount.", "quench_ps": 13.8, "partly_crystallised": false, "strongest_bragg_peak_of_the_cations": 0.157, "barriers_ev": {"electrons": 3.665, "holes": -0.621}, "r2scan_gap_at_one_k_point_ev": 0.133, "largest_force_left_ev_angstrom": 0.069, "structure_from_learned_potential": {"lattice_angstrom": [[9.567, 5.524, 0.0], [-9.567, 5.524, 0.0], [0.0, 0.0, 47.395]], "sites_fractional": [["Ga", 0.9976, 0.5, 0.5844], ["Ga", 0.1709, 0.8382, 0.592], ["Ga", 0.0041, 0.006, 0.5933], ["Ga", 0.1648, 0.336, 0.5883], ["Ga", 0.334, 0.6677, 0.5938], ["Ga", 0.3341, 0.1669, 0.5891], ["Ga", 0.4979, 0.4997, 0.5901], ["Ga", 0.6677, 0.8307, 0.5923], ["Ga", 0.498, 0.9952, 0.5895], ["Ga", 0.6602, 0.327, 0.5955], ["Ga", 0.8293, 0.6638, 0.5923], ["Ga", 0.827, 0.1596, 0.5926], ["N", 0.1659, 0.6675, 0.5785], ["N", 0.3335, 0.0003, 0.5767], ["N", 0.1639, 0.1674, 0.5768], ["N", 0.3312, 0.5031, 0.578], ["N", 0.5005, 0.8271, 0.578], ["N", 0.5029, 0.335, 0.5782], ["N", 0.668, 0.6661, 0.5772], ["N", 0.8357, 0.999, 0.5794], ["N", 0.6663, 0.1662, 0.5781], ["N", 0.8282, 0.4961, 0.5796], ["N", 0.9993, 0.8342, 0.5811], ["N", 0.9927, 0.3297, 0.5785], ["Ga", 0.1691, 0.6688, 0.5365], ["Ga", 0.3338, 0.0003, 0.5362], ["Ga", 0.1659, 0.1657, 0.5362], ["Ga", 0.3341, 0.5017, 0.5367], ["Ga", 0.5005, 0.8321, 0.537], ["Ga", 0.5013, 0.3338, 0.5371], ["Ga", 0.6669, 0.6673, 0.5367], ["Ga", 0.8336, 0.9995, 0.5375], ["Ga", 0.6667, 0.1672, 0.5373], ["Ga", 0.8298, 0.4989, 0.5369], ["Ga", 0.9999, 0.8339, 0.5379], ["Ga", 0.9982, 0.3308, 0.536], ["N", 0.0, 0.5, 0.5237], ["N", 0.1667, 0.8333, 0.5237], ["N", 0.0, 0.0, 0.5237], ["N", 0.1667, 0.3333, 0.5237], ["N", 0.3333, 0.6667, 0.5237], ["N", 0.3333, 0.1667, 0.5237], ["N", 0.5, 0.5, 0.5237], ["N", 0.6667, 0.8333, 0.5237], ["N", 0.5, 0.0, 0.5237], ["N", 0.6667, 0.3333, 0.5237], ["N", 0.8333, 0.6667, 0.5237], ["N", 0.8333, 0.1667, 0.5237], ["Ga", 0.0, 0.5, 0.4824], ["Ga", 0.1667, 0.8333, 0.4824], ["Ga", 0.0, 0.0, 0.4824], ["Ga", 0.1667, 0.3333, 0.4824], ["Ga", 0.3333, 0.6667, 0.4824], ["Ga", 0.3333, 0.1667, 0.4824], ["Ga", 0.5, 0.5, 0.4824], ["Ga", 0.6667, 0.8333, 0.4824], ["Ga", 0.5, 0.0, 0.4824], ["Ga", 0.6667, 0.3333, 0.4824], ["Ga", 0.8333, 0.6667, 0.4824], ["Ga", 0.8333, 0.1667, 0.4824], ["N", 0.1667, 0.6667, 0.4689], ["N", 0.3333, 1.0, 0.4689], ["N", 0.1667, 0.1667, 0.4689], ["N", 0.3333, 0.5, 0.4689], ["N", 0.5, 0.8333, 0.4689], ["N", 0.5, 0.3333, 0.4689], ["N", 0.6667, 0.6667, 0.4689], ["N", 0.8333, 1.0, 0.4689], ["N", 0.6667, 0.1667, 0.4689], ["N", 0.8333, 0.5, 0.4689], ["N", 0.0, 0.8333, 0.4689], ["N", 1.0, 0.3333, 0.4689], ["Ga", 0.1667, 0.6667, 0.4276], ["Ga", 0.3333, 1.0, 0.4276], ["Ga", 0.1667, 0.1667, 0.4276], ["Ga", 0.3333, 0.5, 0.4276], ["Ga", 0.5, 0.8333, 0.4276], ["Ga", 0.5, 0.3333, 0.4276], ["Ga", 0.6667, 0.6667, 0.4276], ["Ga", 0.8333, 1.0, 0.4276], ["Ga", 0.6667, 0.1667, 0.4276], ["Ga", 0.8333, 0.5, 0.4276], ["Ga", 0.0, 0.8333, 0.4276], ["Ga", 1.0, 0.3333, 0.4276], ["N", 0.0, 0.5, 0.4141], ["N", 0.1667, 0.8333, 0.4141], ["N", 0.0, 0.0, 0.4141], ["N", 0.1667, 0.3333, 0.4141], ["N", 0.3333, 0.6667, 0.4141], ["N", 0.3333, 0.1667, 0.4141], ["N", 0.5, 0.5, 0.4141], ["N", 0.6667, 0.8333, 0.4141], ["N", 0.5, 0.0, 0.4141], ["N", 0.6667, 0.3333, 0.4141], ["N", 0.8333, 0.6667, 0.4141], ["N", 0.8333, 0.1667, 0.4141], ["Ga", 0.0, 0.5, 0.3728], ["Ga", 0.1667, 0.8333, 0.3728], ["Ga", 0.0, 0.0, 0.3728], ["Ga", 0.1667, 0.3333, 0.3728], ["Ga", 0.3333, 0.6667, 0.3728], ["Ga", 0.3333, 0.1667, 0.3728], ["Ga", 0.5, 0.5, 0.3728], ["Ga", 0.6667, 0.8333, 0.3728], ["Ga", 0.5, 0.0, 0.3728], ["Ga", 0.6667, 0.3333, 0.3728], ["Ga", 0.8333, 0.6667, 0.3728], ["Ga", 0.8333, 0.1667, 0.3728], ["N", 0.1667, 0.6667, 0.3593], ["N", 0.3333, 1.0, 0.3593], ["N", 0.1667, 0.1667, 0.3593], ["N", 0.3333, 0.5, 0.3593], ["N", 0.5, 0.8333, 0.3593], ["N", 0.5, 0.3333, 0.3593], ["N", 0.6667, 0.6667, 0.3593], ["N", 0.8333, 1.0, 0.3593], ["N", 0.6667, 0.1667, 0.3593], ["N", 0.8333, 0.5, 0.3593], ["N", 0.0, 0.8333, 0.3593], ["N", 1.0, 0.3333, 0.3593], ["H", 0.3333, 1.0, 0.3378], ["H", 0.1667, 0.1667, 0.3378], ["H", 0.3333, 0.5, 0.3378], ["H", 0.5, 0.8333, 0.3378], ["H", 0.6667, 0.6667, 0.3378], ["H", 0.6667, 0.1667, 0.3378], ["H", 0.8333, 0.5, 0.3378], ["H", 0.0, 0.8333, 0.3378], ["H", 1.0, 0.3333, 0.3378], ["Ga", 0.9979, 0.4989, 0.003], ["Ga", 0.1675, 0.8298, 0.001], ["Ga", 0.0006, 0.0064, 0.0002], ["Ga", 0.1663, 0.3323, 0.0061], ["Ga", 0.3334, 0.6684, 0.0025], ["Ga", 0.3306, 0.1592, 0.9993], ["Ga", 0.498, 0.4995, 0.9984], ["Ga", 0.6729, 0.8411, 0.0004], ["Ga", 0.5029, 0.9998, 0.9982], ["Ga", 0.6622, 0.3247, 0.9926], ["Ga", 0.8322, 0.6653, 0.0058], ["Ga", 0.8286, 0.1667, 0.9985], ["N", 0.1646, 0.6649, 0.0159], ["N", 0.3323, 0.9968, 0.0136], ["N", 0.1706, 0.1677, 0.0145], ["N", 0.3339, 0.4992, 0.0139], ["N", 0.5033, 0.8329, 0.0138], ["N", 0.4992, 0.3312, 0.0098], ["N", 0.665, 0.6669, 0.0125], ["N", 0.8352, 0.0039, 0.0147], ["N", 0.6666, 0.171, 0.0132], ["N", 0.8253, 0.4941, 0.0122], ["N", 1.0, 0.8354, 0.0122], ["N", 0.9981, 0.3305, 0.0136], ["Ga", 0.1668, 0.667, 0.0561], ["Ga", 0.3344, 0.9998, 0.0546], ["Ga", 0.1678, 0.1657, 0.0558], ["Ga", 0.3346, 0.501, 0.0557], ["Ga", 0.5011, 0.8349, 0.0548], ["Ga", 0.5011, 0.3326, 0.0531], ["Ga", 0.665, 0.6671, 0.0551], ["Ga", 0.8333, 0.0011, 0.0551], ["Ga", 0.6665, 0.1676, 0.0538], ["Ga", 0.8306, 0.4966, 0.0549], ["Ga", 0.0016, 0.835, 0.0552], ["Ga", 0.9979, 0.3317, 0.0556], ["N", 0.0, 0.5, 0.0683], ["N", 0.1667, 0.8333, 0.0683], ["N", 0.0, 0.0, 0.0683], ["N", 0.1667, 0.3333, 0.0683], ["N", 0.3333, 0.6667, 0.0683], ["N", 0.3333, 0.1667, 0.0683], ["N", 0.5, 0.5, 0.0683], ["N", 0.6667, 0.8333, 0.0683], ["N", 0.5, 0.0, 0.0683], ["N", 0.6667, 0.3333, 0.0683], ["N", 0.8333, 0.6667, 0.0683], ["N", 0.8333, 0.1667, 0.0683], ["Ga", 0.0, 0.5, 0.1096], ["Ga", 0.1667, 0.8333, 0.1096], ["Ga", 0.0, 0.0, 0.1096], ["Ga", 0.1667, 0.3333, 0.1096], ["Ga", 0.3333, 0.6667, 0.1096], ["Ga", 0.3333, 0.1667, 0.1096], ["Ga", 0.5, 0.5, 0.1096], ["Ga", 0.6667, 0.8333, 0.1096], ["Ga", 0.5, 0.0, 0.1096], ["Ga", 0.6667, 0.3333, 0.1096], ["Ga", 0.8333, 0.6667, 0.1096], ["Ga", 0.8333, 0.1667, 0.1096], ["N", 0.1667, 0.6667, 0.1231], ["N", 0.3333, 1.0, 0.1231], ["N", 0.1667, 0.1667, 0.1231], ["N", 0.3333, 0.5, 0.1231], ["N", 0.5, 0.8333, 0.1231], ["N", 0.5, 0.3333, 0.1231], ["N", 0.6667, 0.6667, 0.1231], ["N", 0.8333, 1.0, 0.1231], ["N", 0.6667, 0.1667, 0.1231], ["N", 0.8333, 0.5, 0.1231], ["N", 0.0, 0.8333, 0.1231], ["N", 1.0, 0.3333, 0.1231], ["Ga", 0.1667, 0.6667, 0.1644], ["Ga", 0.3333, 1.0, 0.1644], ["Ga", 0.1667, 0.1667, 0.1644], ["Ga", 0.3333, 0.5, 0.1644], ["Ga", 0.5, 0.8333, 0.1644], ["Ga", 0.5, 0.3333, 0.1644], ["Ga", 0.6667, 0.6667, 0.1644], ["Ga", 0.8333, 1.0, 0.1644], ["Ga", 0.6667, 0.1667, 0.1644], ["Ga", 0.8333, 0.5, 0.1644], ["Ga", 0.0, 0.8333, 0.1644], ["Ga", 1.0, 0.3333, 0.1644], ["N", 0.0, 0.5, 0.1779], ["N", 0.1667, 0.8333, 0.1779], ["N", 0.0, 0.0, 0.1779], ["N", 0.1667, 0.3333, 0.1779], ["N", 0.3333, 0.6667, 0.1779], ["N", 0.3333, 0.1667, 0.1779], ["N", 0.5, 0.5, 0.1779], ["N", 0.6667, 0.8333, 0.1779], ["N", 0.5, 0.0, 0.1779], ["N", 0.6667, 0.3333, 0.1779], ["N", 0.8333, 0.6667, 0.1779], ["N", 0.8333, 0.1667, 0.1779], ["Ga", 0.0, 0.5, 0.2192], ["Ga", 0.1667, 0.8333, 0.2192], ["Ga", 0.0, 0.0, 0.2192], ["Ga", 0.1667, 0.3333, 0.2192], ["Ga", 0.3333, 0.6667, 0.2192], ["Ga", 0.3333, 0.1667, 0.2192], ["Ga", 0.5, 0.5, 0.2192], ["Ga", 0.6667, 0.8333, 0.2192], ["Ga", 0.5, 0.0, 0.2192], ["Ga", 0.6667, 0.3333, 0.2192], ["Ga", 0.8333, 0.6667, 0.2192], ["Ga", 0.8333, 0.1667, 0.2192], ["N", 0.1667, 0.6667, 0.2327], ["N", 0.3333, 1.0, 0.2327], ["N", 0.1667, 0.1667, 0.2327], ["N", 0.3333, 0.5, 0.2327], ["N", 0.5, 0.8333, 0.2327], ["N", 0.5, 0.3333, 0.2327], ["N", 0.6667, 0.6667, 0.2327], ["N", 0.8333, 1.0, 0.2327], ["N", 0.6667, 0.1667, 0.2327], ["N", 0.8333, 0.5, 0.2327], ["N", 0.0, 0.8333, 0.2327], ["N", 1.0, 0.3333, 0.2327], ["H", 0.3333, 1.0, 0.2542], ["H", 0.1667, 0.1667, 0.2542], ["H", 0.3333, 0.5, 0.2542], ["H", 0.5, 0.8333, 0.2542], ["H", 0.6667, 0.6667, 0.2542], ["H", 0.6667, 0.1667, 0.2542], ["H", 0.8333, 0.5, 0.2542], ["H", 0.0, 0.8333, 0.2542], ["H", 1.0, 0.3333, 0.2542], ["O", 0.7001, 0.8114, 0.6307], ["Si", 0.175, 0.9096, 0.7513], ["Si", 0.2649, 0.6063, 0.9004], ["Mg", 0.4365, 0.0622, 0.8201], ["N", 0.8243, 0.5488, 0.7548], ["O", 0.1659, 0.4757, 0.8791], ["N", 0.6699, 0.3019, 0.9517], ["O", 0.1533, 0.2533, 0.8502], ["Mg", 0.5372, 0.5736, 0.884], ["Mg", 0.864, 0.6302, 0.6723], ["O", 0.1559, 0.3295, 0.6274], ["N", 0.0056, 0.0599, 0.9623], ["N", 0.7643, 0.3789, 0.8976], ["O", 0.0414, 0.0526, 0.6345], ["Si", 0.6582, 0.3979, 0.9233], ["Mg", 0.8322, 0.9755, 0.6611], ["N", 0.137, 0.609, 0.9188], ["O", 0.5085, 0.5354, 0.6278], ["N", 0.5065, 0.0046, 0.9597], ["Si", 0.19, 0.2078, 0.6387], ["N", 0.4794, 0.9282, 0.7986], ["O", 0.6536, 0.0905, 0.9107], ["Si", 0.6892, 0.161, 0.7487], ["O", 0.746, 0.1867, 0.7815], ["Si", 0.0611, 0.5538, 0.8265], ["O", 0.3428, 0.0072, 0.7594], ["Si", 0.167, 0.6523, 0.9523], ["N", 0.6955, 0.3663, 0.8409], ["O", 0.867, 0.0177, 0.9148], ["Mg", 0.3283, 0.9724, 0.9435], ["N", 0.5749, 0.9951, 0.7401], ["N", 0.7718, 0.6112, 0.8754], ["Mg", 0.3958, 0.485, 0.7766], ["O", 0.6747, 0.7369, 0.9077], ["Si", 0.2333, 0.6099, 0.7414], ["O", 0.1685, 0.838, 0.7213], ["Mg", 0.956, 0.11, 0.8395], ["N", 0.0871, 0.9951, 0.7519], ["O", 0.9641, 0.5328, 0.8541], ["O", 0.7144, 0.8672, 0.9611], ["N", 0.8084, 0.1497, 0.9587], ["Si", 0.3476, 0.911, 0.8788], ["O", 0.2718, 0.2536, 0.7805], ["N", 0.3866, 0.566, 0.9137], ["Si", 0.6302, 0.293, 0.6696], ["N", 0.6517, 0.2778, 0.6338], ["Mg", 0.5428, 0.7237, 0.9392], ["Si", 0.4401, 0.9265, 0.7626], ["O", 0.0666, 0.7054, 0.675], ["O", 0.8304, 0.2433, 0.7269], ["O", 0.4943, 0.534, 0.9603], ["Si", 0.8452, 0.0237, 0.9488], ["O", 0.1949, 0.8585, 0.8641], ["O", 0.3465, 0.0115, 0.9041], ["O", 0.9541, 0.5162, 0.7989], ["N", 0.3208, 0.7513, 0.7629], ["Mg", 0.0918, 0.8996, 0.6613], ["Si", 0.5408, 0.3451, 0.8298], ["Mg", 0.2177, 0.1609, 0.821], ["O", 0.1984, 0.0623, 0.687], ["O", 0.2392, 0.9924, 0.8165], ["O", 0.6236, 0.2629, 0.7437], ["N", 0.1049, 0.3655, 0.6999], ["Si", 0.7314, 0.7621, 0.6965], ["Si", 0.207, 0.3555, 0.7268], ["O", 0.3133, 0.6897, 0.6324], ["Si", 0.3221, 0.2217, 0.6896], ["Si", 0.7129, 0.6169, 0.7579], ["Mg", 0.4591, 0.2696, 0.761], ["Mg", 0.7916, 0.4103, 0.7243], ["Mg", 0.547, 0.9427, 0.6982], ["O", 0.913, 0.0905, 0.6957], ["O", 0.7655, 0.7293, 0.7832], ["N", 0.354, 0.8746, 0.678], ["Mg", 0.2083, 0.4532, 0.6646], ["O", 0.3113, 0.6618, 0.9642], ["O", 0.3194, 0.2931, 0.7196], ["N", 0.8969, 0.8355, 0.6829], ["N", 0.9238, 0.9522, 0.8659], ["O", 0.7554, 0.4292, 0.6847], ["O", 0.4013, 0.2426, 0.8483], ["Mg", 0.8321, 0.7632, 0.8458], ["O", 0.7131, 0.6995, 0.7281], ["O", 0.5439, 0.4915, 0.8208], ["O", 0.661, 0.8573, 0.6891], ["N", 0.4913, 0.3761, 0.9133], ["O", 0.759, 0.5691, 0.9326], ["N", 0.2037, 0.7169, 0.82], ["Mg", 0.9343, 0.4453, 0.9254], ["Mg", 0.355, 0.1873, 0.8893], ["Mg", 0.0202, 0.9982, 0.7111], ["O", 0.077, 0.7737, 0.7725], ["O", 0.2094, 0.8637, 0.6301], ["O", 0.5566, 0.481, 0.7614], ["Si", 0.9758, 0.9717, 0.8987], ["O", 0.0182, 0.5205, 0.9649], ["O", 0.7859, 0.1157, 0.6317], ["Si", 0.8013, 0.4777, 0.8669], ["O", 0.0646, 0.5463, 0.749], ["Si", 0.1014, 0.1388, 0.7703], ["N", 0.295, 0.5021, 0.7447], ["O", 0.1747, 0.8007, 0.9622], ["Si", 0.4988, 0.6096, 0.8296], ["O", 0.7593, 0.0769, 0.8473], ["O", 0.4794, 0.2589, 0.682], ["O", 0.2459, 0.3139, 0.9456], ["O", 0.6226, 0.73, 0.8488], ["O", 0.378, 0.509, 0.8535], ["O", 0.2399, 0.6514, 0.708], ["O", 0.7902, 0.6312, 0.6311], ["O", 0.6459, 0.6216, 0.6748], ["N", 0.0622, 0.2194, 0.7435], ["Si", 0.6521, 0.1309, 0.9435], ["Si", 0.3992, 0.4405, 0.9326], ["Si", 0.9648, 0.226, 0.7152], ["N", 0.4177, 0.6401, 0.8042], ["Si", 0.1518, 0.839, 0.8306], ["O", 0.9457, 0.8259, 0.9146], ["Mg", 0.7462, 0.357, 0.7963], ["O", 0.6394, 0.1431, 0.6757], ["O", 0.2677, 0.2995, 0.6673], ["O", 0.4759, 0.0189, 0.8586], ["Mg", 0.6723, 0.1697, 0.8728], ["Si", 0.643, 0.1188, 0.6408], ["O", 0.311, 0.184, 0.6263], ["N", 0.0108, 0.0755, 0.8007], ["Si", 0.3452, 0.8499, 0.6434], ["O", 0.3619, 0.7715, 0.8872], ["Mg", 0.6885, 0.0299, 0.8082], ["Mg", 0.9583, 0.8716, 0.7888], ["Si", 0.2045, 0.7663, 0.6949], ["Si", 0.3534, 0.7486, 0.7994], ["Si", 0.7945, 0.6878, 0.9076], ["Mg", 0.7239, 0.9212, 0.8757], ["O", 0.2709, 0.1034, 0.9609], ["O", 0.5238, 0.2549, 0.8006], ["O", 0.1388, 0.0943, 0.911], ["O", 0.1213, 0.4452, 0.8263], ["Si", 0.161, 0.1411, 0.9451], ["N", 0.4993, 0.976, 0.6287], ["Si", 0.2043, 0.4159, 0.8517], ["Si", 0.9821, 0.6037, 0.768], ["Si", 0.6552, 0.6508, 0.6411], ["O", 0.9892, 0.7822, 0.8245]]}, "structure_after_r2scan": {"lattice_angstrom": [[9.567, 5.524, 0.0], [-9.567, 5.524, 0.0], [0.0, 0.0, 47.395]], "sites_fractional": [["Ga", 0.998, 0.5007, 0.5854], ["Ga", 0.1705, 0.8387, 0.5926], ["Ga", 0.0041, 0.0071, 0.5941], ["Ga", 0.1653, 0.3364, 0.5892], ["Ga", 0.3345, 0.6691, 0.5941], ["Ga", 0.3338, 0.1675, 0.5896], ["Ga", 0.4981, 0.5006, 0.5906], ["Ga", 0.6681, 0.8309, 0.5929], ["Ga", 0.4982, 0.9958, 0.5901], ["Ga", 0.66, 0.3271, 0.5963], ["Ga", 0.8291, 0.664, 0.5928], ["Ga", 0.826, 0.1598, 0.5933], ["N", 0.166, 0.6684, 0.5785], ["N", 0.3334, 0.0009, 0.577], ["N", 0.1638, 0.168, 0.5769], ["N", 0.3311, 0.5036, 0.5782], ["N", 0.5014, 0.8282, 0.5781], ["N", 0.5029, 0.3356, 0.5785], ["N", 0.6682, 0.6669, 0.5772], ["N", 0.8354, 0.9996, 0.5796], ["N", 0.6661, 0.1669, 0.5783], ["N", 0.8283, 0.4965, 0.5797], ["N", 0.9992, 0.835, 0.5811], ["N", 0.9928, 0.33, 0.5788], ["Ga", 0.1689, 0.6689, 0.5369], ["Ga", 0.3338, 0.0004, 0.5366], ["Ga", 0.1658, 0.1658, 0.5366], ["Ga", 0.334, 0.5017, 0.5372], ["Ga", 0.5007, 0.8322, 0.5374], ["Ga", 0.5014, 0.3339, 0.5375], ["Ga", 0.6669, 0.6674, 0.537], ["Ga", 0.8336, 0.9995, 0.538], ["Ga", 0.6667, 0.1673, 0.5377], ["Ga", 0.8298, 0.499, 0.5374], ["Ga", 0.9998, 0.8341, 0.5384], ["Ga", 0.9982, 0.3308, 0.5366], ["N", 0.0, 0.5, 0.5237], ["N", 0.1667, 0.8333, 0.5237], ["N", 0.0, 0.0, 0.5237], ["N", 0.1667, 0.3333, 0.5237], ["N", 0.3333, 0.6667, 0.5237], ["N", 0.3333, 0.1667, 0.5237], ["N", 0.5, 0.5, 0.5237], ["N", 0.6667, 0.8333, 0.5237], ["N", 0.5, 0.0, 0.5237], ["N", 0.6667, 0.3333, 0.5237], ["N", 0.8333, 0.6667, 0.5237], ["N", 0.8333, 0.1667, 0.5237], ["Ga", 0.0, 0.5, 0.4824], ["Ga", 0.1667, 0.8333, 0.4824], ["Ga", 0.0, 0.0, 0.4824], ["Ga", 0.1667, 0.3333, 0.4824], ["Ga", 0.3333, 0.6667, 0.4824], ["Ga", 0.3333, 0.1667, 0.4824], ["Ga", 0.5, 0.5, 0.4824], ["Ga", 0.6667, 0.8333, 0.4824], ["Ga", 0.5, 0.0, 0.4824], ["Ga", 0.6667, 0.3333, 0.4824], ["Ga", 0.8333, 0.6667, 0.4824], ["Ga", 0.8333, 0.1667, 0.4824], ["N", 0.1667, 0.6667, 0.4689], ["N", 0.3333, 1.0, 0.4689], ["N", 0.1667, 0.1667, 0.4689], ["N", 0.3333, 0.5, 0.4689], ["N", 0.5, 0.8333, 0.4689], ["N", 0.5, 0.3333, 0.4689], ["N", 0.6667, 0.6667, 0.4689], ["N", 0.8333, 1.0, 0.4689], ["N", 0.6667, 0.1667, 0.4689], ["N", 0.8333, 0.5, 0.4689], ["N", 0.0, 0.8333, 0.4689], ["N", 1.0, 0.3333, 0.4689], ["Ga", 0.1667, 0.6667, 0.4276], ["Ga", 0.3333, 1.0, 0.4276], ["Ga", 0.1667, 0.1667, 0.4276], ["Ga", 0.3333, 0.5, 0.4276], ["Ga", 0.5, 0.8333, 0.4276], ["Ga", 0.5, 0.3333, 0.4276], ["Ga", 0.6667, 0.6667, 0.4276], ["Ga", 0.8333, 1.0, 0.4276], ["Ga", 0.6667, 0.1667, 0.4276], ["Ga", 0.8333, 0.5, 0.4276], ["Ga", 0.0, 0.8333, 0.4276], ["Ga", 1.0, 0.3333, 0.4276], ["N", 0.0, 0.5, 0.4141], ["N", 0.1667, 0.8333, 0.4141], ["N", 0.0, 0.0, 0.4141], ["N", 0.1667, 0.3333, 0.4141], ["N", 0.3333, 0.6667, 0.4141], ["N", 0.3333, 0.1667, 0.4141], ["N", 0.5, 0.5, 0.4141], ["N", 0.6667, 0.8333, 0.4141], ["N", 0.5, 0.0, 0.4141], ["N", 0.6667, 0.3333, 0.4141], ["N", 0.8333, 0.6667, 0.4141], ["N", 0.8333, 0.1667, 0.4141], ["Ga", 0.0, 0.5, 0.3728], ["Ga", 0.1667, 0.8333, 0.3728], ["Ga", 0.0, 0.0, 0.3728], ["Ga", 0.1667, 0.3333, 0.3728], ["Ga", 0.3333, 0.6667, 0.3728], ["Ga", 0.3333, 0.1667, 0.3728], ["Ga", 0.5, 0.5, 0.3728], ["Ga", 0.6667, 0.8333, 0.3728], ["Ga", 0.5, 0.0, 0.3728], ["Ga", 0.6667, 0.3333, 0.3728], ["Ga", 0.8333, 0.6667, 0.3728], ["Ga", 0.8333, 0.1667, 0.3728], ["N", 0.1667, 0.6667, 0.3593], ["N", 0.3333, 1.0, 0.3593], ["N", 0.1667, 0.1667, 0.3593], ["N", 0.3333, 0.5, 0.3593], ["N", 0.5, 0.8333, 0.3593], ["N", 0.5, 0.3333, 0.3593], ["N", 0.6667, 0.6667, 0.3593], ["N", 0.8333, 1.0, 0.3593], ["N", 0.6667, 0.1667, 0.3593], ["N", 0.8333, 0.5, 0.3593], ["N", 0.0, 0.8333, 0.3593], ["N", 1.0, 0.3333, 0.3593], ["H", 0.3333, 1.0, 0.3378], ["H", 0.1667, 0.1667, 0.3378], ["H", 0.3333, 0.5, 0.3378], ["H", 0.5, 0.8333, 0.3378], ["H", 0.6667, 0.6667, 0.3378], ["H", 0.6667, 0.1667, 0.3378], ["H", 0.8333, 0.5, 0.3378], ["H", 0.0, 0.8333, 0.3378], ["H", 1.0, 0.3333, 0.3378], ["Ga", 0.9995, 0.5, 0.0018], ["Ga", 0.1692, 0.8314, 0.0011], ["Ga", 0.002, 0.0082, 0.0003], ["Ga", 0.1679, 0.3326, 0.0042], ["Ga", 0.3344, 0.669, 0.0025], ["Ga", 0.3317, 0.1602, 0.9993], ["Ga", 0.4995, 0.501, 0.9985], ["Ga", 0.6749, 0.8425, 0.0003], ["Ga", 0.504, 0.0004, 0.9979], ["Ga", 0.6626, 0.3248, 0.9926], ["Ga", 0.8332, 0.6659, 0.0044], ["Ga", 0.829, 0.1675, 0.9986], ["N", 0.1651, 0.6656, 0.0159], ["N", 0.3339, 0.9982, 0.0138], ["N", 0.1723, 0.1692, 0.0147], ["N", 0.3343, 0.4994, 0.014], ["N", 0.5047, 0.8335, 0.0138], ["N", 0.5002, 0.3325, 0.0102], ["N", 0.6671, 0.6683, 0.0128], ["N", 0.8366, 0.0052, 0.015], ["N", 0.6673, 0.1716, 0.0135], ["N", 0.8271, 0.4955, 0.0121], ["N", 0.0007, 0.8361, 0.0123], ["N", 0.0003, 0.3322, 0.0132], ["Ga", 0.1666, 0.6668, 0.0558], ["Ga", 0.3346, 0.0002, 0.0545], ["Ga", 0.1681, 0.1666, 0.0555], ["Ga", 0.3341, 0.5004, 0.0552], ["Ga", 0.5013, 0.835, 0.0546], ["Ga", 0.501, 0.3326, 0.0529], ["Ga", 0.6655, 0.6673, 0.0548], ["Ga", 0.8334, 0.0012, 0.0551], ["Ga", 0.6664, 0.1676, 0.0537], ["Ga", 0.8308, 0.4968, 0.0543], ["Ga", 0.0013, 0.8348, 0.0548], ["Ga", 0.9986, 0.332, 0.0549], ["N", 0.0, 0.5, 0.0683], ["N", 0.1667, 0.8333, 0.0683], ["N", 0.0, 0.0, 0.0683], ["N", 0.1667, 0.3333, 0.0683], ["N", 0.3333, 0.6667, 0.0683], ["N", 0.3333, 0.1667, 0.0683], ["N", 0.5, 0.5, 0.0683], ["N", 0.6667, 0.8333, 0.0683], ["N", 0.5, 0.0, 0.0683], ["N", 0.6667, 0.3333, 0.0683], ["N", 0.8333, 0.6667, 0.0683], ["N", 0.8333, 0.1667, 0.0683], ["Ga", 0.0, 0.5, 0.1096], ["Ga", 0.1667, 0.8333, 0.1096], ["Ga", 0.0, 0.0, 0.1096], ["Ga", 0.1667, 0.3333, 0.1096], ["Ga", 0.3333, 0.6667, 0.1096], ["Ga", 0.3333, 0.1667, 0.1096], ["Ga", 0.5, 0.5, 0.1096], ["Ga", 0.6667, 0.8333, 0.1096], ["Ga", 0.5, 0.0, 0.1096], ["Ga", 0.6667, 0.3333, 0.1096], ["Ga", 0.8333, 0.6667, 0.1096], ["Ga", 0.8333, 0.1667, 0.1096], ["N", 0.1667, 0.6667, 0.1231], ["N", 0.3333, 1.0, 0.1231], ["N", 0.1667, 0.1667, 0.1231], ["N", 0.3333, 0.5, 0.1231], ["N", 0.5, 0.8333, 0.1231], ["N", 0.5, 0.3333, 0.1231], ["N", 0.6667, 0.6667, 0.1231], ["N", 0.8333, 1.0, 0.1231], ["N", 0.6667, 0.1667, 0.1231], ["N", 0.8333, 0.5, 0.1231], ["N", 0.0, 0.8333, 0.1231], ["N", 1.0, 0.3333, 0.1231], ["Ga", 0.1667, 0.6667, 0.1644], ["Ga", 0.3333, 1.0, 0.1644], ["Ga", 0.1667, 0.1667, 0.1644], ["Ga", 0.3333, 0.5, 0.1644], ["Ga", 0.5, 0.8333, 0.1644], ["Ga", 0.5, 0.3333, 0.1644], ["Ga", 0.6667, 0.6667, 0.1644], ["Ga", 0.8333, 1.0, 0.1644], ["Ga", 0.6667, 0.1667, 0.1644], ["Ga", 0.8333, 0.5, 0.1644], ["Ga", 0.0, 0.8333, 0.1644], ["Ga", 1.0, 0.3333, 0.1644], ["N", 0.0, 0.5, 0.1779], ["N", 0.1667, 0.8333, 0.1779], ["N", 0.0, 0.0, 0.1779], ["N", 0.1667, 0.3333, 0.1779], ["N", 0.3333, 0.6667, 0.1779], ["N", 0.3333, 0.1667, 0.1779], ["N", 0.5, 0.5, 0.1779], ["N", 0.6667, 0.8333, 0.1779], ["N", 0.5, 0.0, 0.1779], ["N", 0.6667, 0.3333, 0.1779], ["N", 0.8333, 0.6667, 0.1779], ["N", 0.8333, 0.1667, 0.1779], ["Ga", 0.0, 0.5, 0.2192], ["Ga", 0.1667, 0.8333, 0.2192], ["Ga", 0.0, 0.0, 0.2192], ["Ga", 0.1667, 0.3333, 0.2192], ["Ga", 0.3333, 0.6667, 0.2192], ["Ga", 0.3333, 0.1667, 0.2192], ["Ga", 0.5, 0.5, 0.2192], ["Ga", 0.6667, 0.8333, 0.2192], ["Ga", 0.5, 0.0, 0.2192], ["Ga", 0.6667, 0.3333, 0.2192], ["Ga", 0.8333, 0.6667, 0.2192], ["Ga", 0.8333, 0.1667, 0.2192], ["N", 0.1667, 0.6667, 0.2327], ["N", 0.3333, 1.0, 0.2327], ["N", 0.1667, 0.1667, 0.2327], ["N", 0.3333, 0.5, 0.2327], ["N", 0.5, 0.8333, 0.2327], ["N", 0.5, 0.3333, 0.2327], ["N", 0.6667, 0.6667, 0.2327], ["N", 0.8333, 1.0, 0.2327], ["N", 0.6667, 0.1667, 0.2327], ["N", 0.8333, 0.5, 0.2327], ["N", 0.0, 0.8333, 0.2327], ["N", 1.0, 0.3333, 0.2327], ["H", 0.3333, 1.0, 0.2542], ["H", 0.1667, 0.1667, 0.2542], ["H", 0.3333, 0.5, 0.2542], ["H", 0.5, 0.8333, 0.2542], ["H", 0.6667, 0.6667, 0.2542], ["H", 0.6667, 0.1667, 0.2542], ["H", 0.8333, 0.5, 0.2542], ["H", 0.0, 0.8333, 0.2542], ["H", 1.0, 0.3333, 0.2542], ["O", 0.7009, 0.811, 0.631], ["Si", 0.1742, 0.9063, 0.7521], ["Si", 0.2731, 0.6137, 0.9004], ["Mg", 0.4387, 0.0628, 0.8202], ["N", 0.8197, 0.5396, 0.7576], ["O", 0.1694, 0.4768, 0.8808], ["N", 0.6653, 0.2998, 0.9524], ["O", 0.1561, 0.2525, 0.8524], ["Mg", 0.5436, 0.5752, 0.8845], ["Mg", 0.8632, 0.6269, 0.6737], ["O", 0.1551, 0.3295, 0.6281], ["N", 0.0094, 0.0662, 0.963], ["N", 0.766, 0.3801, 0.8985], ["O", 0.0399, 0.0542, 0.6344], ["Si", 0.662, 0.4004, 0.9241], ["Mg", 0.8313, 0.9729, 0.6629], ["N", 0.1482, 0.6244, 0.9183], ["O", 0.5094, 0.5371, 0.6281], ["N", 0.5074, 0.0026, 0.9596], ["Si", 0.189, 0.2075, 0.6396], ["N", 0.4802, 0.9255, 0.7993], ["O", 0.6565, 0.0931, 0.911], ["Si", 0.6837, 0.1573, 0.7491], ["O", 0.7412, 0.1863, 0.7818], ["Si", 0.0634, 0.5522, 0.8279], ["O", 0.3419, 0.0029, 0.76], ["Si", 0.1712, 0.6579, 0.952], ["N", 0.6976, 0.3674, 0.8417], ["O", 0.8705, 0.0207, 0.9155], ["Mg", 0.33, 0.9747, 0.9432], ["N", 0.573, 0.9902, 0.7408], ["N", 0.7748, 0.6121, 0.8766], ["Mg", 0.3931, 0.4814, 0.7779], ["O", 0.6788, 0.7378, 0.9087], ["Si", 0.2316, 0.607, 0.7426], ["O", 0.1652, 0.8359, 0.7216], ["Mg", 0.9584, 0.1106, 0.8405], ["N", 0.0889, 0.9943, 0.7529], ["O", 0.9657, 0.5309, 0.8555], ["O", 0.7198, 0.8696, 0.9616], ["N", 0.8085, 0.1503, 0.9592], ["Si", 0.3527, 0.9148, 0.879], ["O", 0.2714, 0.2519, 0.7811], ["N", 0.3909, 0.5703, 0.9146], ["Si", 0.6282, 0.2916, 0.6707], ["N", 0.651, 0.2788, 0.6345], ["Mg", 0.5494, 0.7295, 0.9388], ["Si", 0.439, 0.9224, 0.7636], ["O", 0.0663, 0.7006, 0.6756], ["O", 0.8259, 0.2399, 0.7275], ["O", 0.4993, 0.5389, 0.9609], ["Si", 0.8484, 0.0271, 0.9492], ["O", 0.1982, 0.8586, 0.8651], ["O", 0.3511, 0.016, 0.9042], ["O", 0.9577, 0.5132, 0.8001], ["N", 0.3195, 0.7477, 0.7641], ["Mg", 0.0911, 0.8948, 0.6634], ["Si", 0.5429, 0.3457, 0.8304], ["Mg", 0.2193, 0.1598, 0.822], ["O", 0.1954, 0.0624, 0.687], ["O", 0.2406, 0.9906, 0.8174], ["O", 0.6158, 0.2566, 0.7431], ["N", 0.0998, 0.36, 0.7012], ["Si", 0.7298, 0.7573, 0.6975], ["Si", 0.2021, 0.3518, 0.7281], ["O", 0.3126, 0.6923, 0.6321], ["Si", 0.32, 0.2209, 0.6907], ["Si", 0.7114, 0.6124, 0.7594], ["Mg", 0.4565, 0.2673, 0.7619], ["Mg", 0.7876, 0.4069, 0.7258], ["Mg", 0.5435, 0.936, 0.6996], ["O", 0.9092, 0.0854, 0.6972], ["O", 0.7656, 0.729, 0.7838], ["N", 0.3519, 0.8733, 0.6785], ["Mg", 0.2065, 0.4502, 0.667], ["O", 0.3117, 0.6624, 0.9647], ["O", 0.3151, 0.2905, 0.7204], ["N", 0.8951, 0.832, 0.6833], ["N", 0.9244, 0.951, 0.8669], ["O", 0.7547, 0.4267, 0.6857], ["O", 0.4032, 0.2437, 0.8488], ["Mg", 0.8354, 0.7631, 0.8467], ["O", 0.7159, 0.6919, 0.7286], ["O", 0.547, 0.4927, 0.8219], ["O", 0.6579, 0.851, 0.6898], ["N", 0.4945, 0.3794, 0.9144], ["O", 0.7645, 0.5714, 0.9338], ["N", 0.2049, 0.7151, 0.8213], ["Mg", 0.9473, 0.462, 0.9223], ["Mg", 0.3606, 0.1918, 0.8892], ["Mg", 0.0175, 0.9946, 0.7127], ["O", 0.0752, 0.7699, 0.7731], ["O", 0.2076, 0.8646, 0.6305], ["O", 0.5543, 0.479, 0.7623], ["Si", 0.9777, 0.9736, 0.8995], ["O", 0.0213, 0.5241, 0.964], ["O", 0.7845, 0.1173, 0.6319], ["Si", 0.8028, 0.4781, 0.8675], ["O", 0.0621, 0.5441, 0.7492], ["Si", 0.1009, 0.1365, 0.7715], ["N", 0.2916, 0.4979, 0.7458], ["O", 0.1778, 0.8047, 0.9627], ["Si", 0.5001, 0.6092, 0.8305], ["O", 0.7617, 0.0781, 0.8476], ["O", 0.4769, 0.2581, 0.6825], ["O", 0.2505, 0.3191, 0.9476], ["O", 0.6241, 0.7302, 0.8499], ["O", 0.3805, 0.509, 0.8549], ["O", 0.242, 0.6506, 0.709], ["O", 0.7899, 0.6301, 0.6313], ["O", 0.6449, 0.6181, 0.6752], ["N", 0.0582, 0.2156, 0.7449], ["Si", 0.6532, 0.132, 0.9436], ["Si", 0.4035, 0.4452, 0.9332], ["Si", 0.9606, 0.2218, 0.7167], ["N", 0.4171, 0.6373, 0.8053], ["Si", 0.1539, 0.8375, 0.8316], ["O", 0.9491, 0.8295, 0.9162], ["Mg", 0.7475, 0.36, 0.7965], ["O", 0.6364, 0.1414, 0.6762], ["O", 0.2684, 0.3002, 0.6678], ["O", 0.4796, 0.0225, 0.8588], ["Mg", 0.6754, 0.1713, 0.8727], ["Si", 0.6415, 0.1194, 0.6416], ["O", 0.31, 0.1857, 0.6265], ["N", 0.0117, 0.0735, 0.802], ["Si", 0.3438, 0.8507, 0.6441], ["O", 0.3722, 0.7773, 0.8871], ["Mg", 0.6918, 0.0304, 0.8084], ["Mg", 0.959, 0.8698, 0.7899], ["Si", 0.2041, 0.7632, 0.6959], ["Si", 0.3539, 0.7464, 0.8006], ["Si", 0.799, 0.6901, 0.9086], ["Mg", 0.7239, 0.9193, 0.8747], ["O", 0.273, 0.1056, 0.9614], ["O", 0.5254, 0.2556, 0.8012], ["O", 0.1412, 0.0987, 0.9119], ["O", 0.1217, 0.4421, 0.828], ["Si", 0.1645, 0.1458, 0.9455], ["N", 0.4978, 0.977, 0.6291], ["Si", 0.2067, 0.4152, 0.8534], ["Si", 0.9818, 0.5997, 0.7695], ["Si", 0.6561, 0.6506, 0.6418], ["O", 0.9906, 0.7788, 0.8256]]}, "definitions": "The barrier for holes is the channel's valence edge less the insulator's, and that for electrons is the insulator's conduction edge less the channel's. By our own rule, the glass's valence edge passes over one filled level for every 20 anions, which in oxides usually puts it 0.2 to 0.7 eV under the highest, and with nitrogen can put it further. Its conduction edge passes over up to as many empty levels that are spread over fewer than ten atoms.", "run_times": ["r²SCAN and HSE06 on the channel's crystal (4 atoms): 11 s on 16 vCPUs (Intel Xeon).", "melt, quench and vibrations of the glass with PET-MAD, 6 runs (127 atoms): 1,802 to 2,136 s each on 4 vCPUs (AMD EPYC, Intel Xeon).", "r²SCAN relaxation of the glass in the DFT code, 6 runs (127 atoms): 93 to 500 s each on 16 vCPUs (AMD EPYC, Intel Xeon).", "levels of the glass in the DFT code, once with HSE06 and twice with dielectric-dependent PBE0, 6 runs (127 atoms): 211 to 695 s each on 16 vCPUs (AMD EPYC, Intel Xeon).", "melt and quench of the insulator on the channel with PET-MAD, 10 runs (312 atoms): 674 to 1,185 s each on 16 vCPUs (AMD EPYC, Intel Xeon).", "r²SCAN relaxation of the stack in the DFT code, 10 runs (402 atoms): 386 to 932 s each on 16 vCPUs (AMD EPYC, Intel Xeon)."]}